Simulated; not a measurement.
{"formula": "CuVS2", "space_group": "R3m", "property": "orbital make-up of the electronic states", "method": {"name": "r²SCAN, with Löwdin's projections of the states", "program": "our DFT code", "known_error": "In our tests on 61 crystals, our DFT code and VASP agreed within 0.05 eV on a centre and 1 point on a share nine times in ten, but another choice of orbitals often changes a share by 10 to 60% of itself, and typically moves a centre by 0.1 eV, or by 0.3 for an early metal's d and 0.7 for a metal's p."}, "notes": ["Our DFT code projects the states on free atoms' orbitals, made orthogonal by Löwdin's method, and our own script averages over energy, so counts and shares are approximate.", "A shell's centre is the mean energy of the middle 80% of its filled states, over all its element's atoms, and its marks are the means around their 10% and 90% points. Its count includes its share of the bonds, so a formally empty shell has one too.", "Energies are from the valence-band top, and states are counted down to −12 eV, or −17 for V 3d and S 3p. A shell may have gaps between its marks, so its centre is a mean and needn't be a level. Weight in a distant band can pull a mark far out, and the centre too.", "The shares of the highest filled and the lowest empty state are means over any states that are degenerate with them. Those within 0.3 eV can differ, since a flatter band nearby can outweigh that state.", "The rest of the states lies in shells that aren't named, such as most elements' outer s, or in no orbital, as between the atoms. Most metals' empty p shells aren't projected on, so their neighbours' counts and shares take in part of that weight.", "The remaining notes are on the crystal's structure and ground state.", "r²SCAN can choose the wrong magnetic order, or give one to a crystal that really has none."], "caution": "The crystal's structure or ground state is in some doubt; see the notes after the results.", "structure": {"cell": {"a": 3.32, "c": 19.346}, "sites": [["Cu", "3a", 0, 0, 0], ["V", "3a", 0, 0, 0.1469], ["S", "3a", 0, 0, 0.7358], ["S", "3a", 0, 0, 0.887]], "relaxed_in": "r²SCAN", "starting_structure": "a calculated one from the Alexandria database"}, "values": {"filled_shells": {"Cu 3d": {"electrons_per_atom": 9.7, "centre_eV": -2.66, "lower_mark_eV": -4.6, "upper_mark_eV": -1.5}, "V 3d": {"electrons_per_atom": 3.9, "centre_eV": -2.28, "lower_mark_eV": -6.6, "upper_mark_eV": -0.3}, "S 3p": {"electrons_per_atom": 4.7, "centre_eV": -4.55, "lower_mark_eV": -6.9, "upper_mark_eV": -1.7}}, "shares_within_0.3_eV_of_the_valence_band_top_percent": {"V 3d": 67, "S 3p": 16, "Cu 3d": 11, "the rest": 5}, "shares_within_0.3_eV_of_the_conduction_band_bottom_percent": {"V 3d": 74, "S 3p": 15, "Cu 3d": 4, "the rest": 7}, "shares_of_the_highest_filled_state_percent": {"V 3d": 70, "S 3p": 17, "Cu 3d": 9, "the rest": 4}, "shares_of_the_lowest_empty_state_percent": {"V 3d": 71, "S 3p": 16, "Cu 3d": 5, "the rest": 9}}, "ground_state": {"method": "r²SCAN", "program": "our DFT code", "energy_above_hull_meV_per_atom": 104, "magnetic_order": "antiferromagnetic"}, "notes_on_the_results": {"notes": ["The remaining notes are on the crystal's structure and ground state.", "A non-collinear magnetic order, of which none was calculated, is likely to be lower.", "Without a U, the gap in r²SCAN of a compound with moments on an open d shell can be several times too narrow."]}, "run_times": {"this_property": ["Our DFT code, r²SCAN single point with density of states (16 atoms, 150 k-points, 10×10×10 k-mesh for the density of states, spin-polarised): 1.9 min on 16 vCPUs (AMD EPYC)."]}}